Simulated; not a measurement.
{"formula": "Cd2BeO3", "space_group": "Cmc2_1", "property": "point defect", "of": {"defect": "In on Cd's site"}, "method": {"name": "DD-RSH-CAM supercell at one k-point, with the atoms held where r²SCAN left them after a search in PBEsol, and corrected for its size", "program": "VASP 6.6.1, with our DFT code for the band gap and the permittivities, and pydefect 0.10.1 for the correction", "known_error": "Seventeen donors' levels were 0.19 eV from measured ones on average, but the six deeper than 0.1 eV were 0.4 off and the worst 1.7."}, "notes": ["Charges from +1 to −1 were calculated, in a supercell of 72 atoms whose images lie 9.9 Å apart. There, at one mean-value k-point, away from Γ, VASP relaxed ten defect structures with PBEsol, and then, with r²SCAN, the best at each charge that the defect held. A relaxation stops, often at its first step in the second functional, once it is predicted to gain under 4 meV more in the first or 8 meV in the second, and that gain is counted. One that runs out of steps may have up to 50 meV left. The size correction (after Kumagai and Oba) uses a static permittivity of 9.6 to 14.1 by axis.", "Only the nearest neighbours are listed, so longer bonds may be left out.", "The remaining notes are on the crystal's structure and ground state.", "The gap of an oxide of Zn, Cd, In or tetravalent Sn in r²SCAN is often half the real one."], "caution": "Some of these results are doubtful; see the notes after them.", "values": {"host_band_gap_eV": 3.1, "stable_charges": [1, 0], "further_charges_may_be_stable": true, "transition_levels": [{"charges": "+1/0", "above_valence_band_eV": 3.07, "below_conduction_band_eV": 0.03, "kind": "shallow donor"}]}, "structure": {"cell": {"a": 10.066, "b": 5.78, "c": 4.972}, "sites": [["Cd", "8b", 0.1554, 0.186, 0], ["Be", "4a", 0, 0.3484, 0.4795], ["O", "4a", 0, 0.4127, 0.1562], ["O", "8b", 0.1367, 0.1936, 0.5453]], "relaxed_in": "r²SCAN", "starting_structure": "a calculated one from the Alexandria database"}, "ground_state": {"method": "r²SCAN", "program": "our DFT code", "energy_above_hull_meV_per_atom": 82, "magnetic_order": "none"}, "notes_on_the_results": {"notes": ["VASP then ran DD-RSH-CAM on two of the defect's structures and on the perfect cell, with the atoms held. Those are the states that were stable in r²SCAN or might become so, and the hybrid hasn't tested any other charge. The valence-band top is the perfect cell's highest level, moved by r²SCAN's step from its k-point to the true top, and the gap of 3.1 eV is DD-RSH-CAM's by our DFT code. DD-RSH-CAM's share of exact exchange falls from 100% at short range to 22% at long range, which is the inverse of the crystal's electronic permittivity, and is half way between at 0.3 Å.", "As the Fermi level rises through the gap, the defect's charge goes from +1 to 0. (+1/0) is shallow: no deeper state of its electron was found, and a hydrogen-like model with a calculated band mass of 0.26 free-electron masses binds it by roughly 0.03 eV. No negative state was found to be stable in the gap.", "Counting from the valence-band top, the study from r²SCAN's energies, in HSE06's gap of 2.1 eV, has (+1/0) shallow, about 0.03 eV from the conduction-band bottom by a hydrogen-like model.", "At a charge of +1, it has 5 O at 2.10 to 2.39 Å, where Cd had 4 O at 2.18 to 2.27 Å.", "In DD-RSH-CAM some of the charge is in a band at a charge of 0, so that state is left out.", "At a charge of −1 the extra electrons spread widely from each of the search's usual starting structures that settled in PBEsol, whose conduction band lies too low. So four distorted starting structures were relaxed again at a k-point where that band lies 1.07 eV higher. None gave a settled structure with those electrons localised in the gap. A DX centre isn't ruled out.", "These further numbers aren't settled. A state at a charge of 0 isn't counted, since some of the charge is in a band. If it is counted, then by DD-RSH-CAM's own states, at +1 and 0, (+1/0) lies 0.21 eV inside the conduction band. The energy of so spread an electron depends on the cell. At its one k-point, the perfect crystal's lowest empty level lies 0.80 eV above the conduction-band bottom, and the electron gains up to 0.41 eV by exchange with itself.", "A shallow level's depth isn't the hybrid's own, since the model takes its mass and permittivity from the study in r²SCAN. In our tests on nine oxides of Zn, Cd or main-group metals, DD-RSH-CAM's gap was always wider than the measured one, by 0.7 eV on average. So this gap may be too wide, and levels may lie nearer one edge or both than is given."]}, "run_times": {"this_property": ["Our DFT code, r²SCAN DFPT permittivity and Born charges with their ground state (12 atoms, 160 k-points, further k-points of its own for the field's response): 65 s on 16 vCPUs (AMD EPYC).", "Our DFT code, RPA@r²SCAN dielectric matrix at one q-point with its ground state (12 atoms, 4 k-points, 1,298 empty bands, 150 eV screening cutoff): 11 s on 16 vCPUs (AMD EPYC).", "Our DFT code, DD-RSH-CAM single point (12 atoms, 150 k-points): 42 s on 16 vCPUs (Intel Xeon 6975P-C).", "Our DFT code, DD-RSH-CAM's screened stand-in single point with band energies (12 atoms, 150 k-points, bands at 3 k-points): 1.8 min on 16 vCPUs (Intel Xeon).", "Our DFT code, r²SCAN single point (12 atoms, 72 k-points): 12 s on 4 vCPUs (Intel Xeon Platinum 8259CL).", "Our DFT code, HSE06 single point with band energies (12 atoms, 150 k-points, bands at 3 k-points): 47 s on 16 vCPUs (AMD EPYC).", "Our DFT code, r²SCAN single point with band energies (12 atoms, 150 k-points, bands at 4 k-points): 7 s on 4 vCPUs (AMD EPYC 9R45).", "Our DFT code, r²SCAN DFPT Γ-point phonons, permittivity and Born charges with their ground state (12 atoms, 160 k-points, further k-points of its own for the field's response): 1.7 min on 16 vCPUs (AMD EPYC).", "pydefect, finite-size charge corrections, 10 runs: 2 to 4 s each on 4 vCPUs, summing to 27 s.", "Its runs, timed or not, include those on the perfect crystal, and the semilocal search for the defect's structures."]}}